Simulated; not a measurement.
{"formula": "SrPtGa4", "space_group": "Cmcm", "property": "relaxed structure and formation energy", "method": {"name": "r²SCAN", "program": "dft", "known_error": "On alloys and other crystals with few anions or none in our tests, it missed measured formation enthalpies by 0.05 eV per atom and volumes by 1.5% on average. Its competing phases and elements may have used any of our builds. Put on one zero, their energies agreed within 0.13 meV per atom in nine of ten, but about one magnetic run in fifty ended in another state."}, "notes": ["A learned potential took the relaxation's first steps, and DFT finished it. No distortion of lower symmetry was looked for, except any that an order of spins or orbitals brings, so the crystal may be unstable against one.", "The values with spin–orbit coupling rest on a further run, with no atom moved. All the others leave it out.", "The hull is built from a list of measured and predicted phases of these elements, in the same method. Most of those were relaxed by a learned potential and then loosely by DFT, which in a few left the potential's cell as it was.", "In our tests the cohesive energies of 22 transition metals missed by 0.4 eV per atom on average, and a compound carries its elements' errors in proportion.", "The states at the Fermi level are averaged over about 0.1 eV.", "A label such as Ga1 counts that element's sites, in the structure's order.", "The formation energy is relative to fcc Sr (ferromagnetic in r²SCAN, unlike the real metal; the moments lower that metal by about 8 meV per Sr atom), fcc Pt and α-Ga.", "Our list of phases has no other structure of this formula, so none was compared."], "values": {"formation_energy_eV_per_atom": -0.59, "energy_above_hull_meV_per_atom": 79, "cohesive_energy_eV_per_atom": 3.73, "band_gap_eV": 0.0, "states_at_fermi_level_per_eV_per_atom": 0.28, "unenhanced_sommerfeld_coefficient_mJ_per_K2_per_mol_of_atoms": 0.67, "density_g_per_cm3": 7.93, "volume_Å3_per_atom": 19.61, "magnetic_order": "none", "formation_energy_with_spin_orbit_eV_per_atom": -0.584, "band_gap_with_spin_orbit_eV": 0.0, "states_at_fermi_level_with_spin_orbit_per_eV_per_atom": 0.28, "dimensions_of_bonding": 3, "is_polar": false, "nearest_neighbours_Å": {"Pt–Ga": 2.47, "Ga–Ga": 2.67, "Sr–Ga": 3.02}, "neighbours": {"Sr": "13 Ga at 3.02 to 3.50 Å and 2 Pt at 3.34 Å", "Pt": "7 Ga (1 at 2.47, 2 at 2.57 and 4 at 2.61 Å) and 2 Sr at 3.34 Å", "Ga1": "6 Ga (4 at 2.95 and 2 at 2.96 Å) and 4 Sr at 3.38 Å [2 more Ga at 3.38 Å]", "Ga2": "1 Pt at 2.47 Å, 8 Ga (4 at 2.95 and 4 at 3.17 Å) and 3 Sr (1 at 3.02 and 2 at 3.50 Å)", "Ga3": "3 Pt (1 at 2.57 and 2 at 2.61 Å), 6 Ga at 2.67 to 3.17 Å and 3 Sr (2 at 3.14 and 1 at 3.38 Å)"}, "lowest_mixture_of_other_formulas": [{"formula": "SrPtGa3", "space_group": "Cmcm", "share_of_atoms": 0.556, "formation_energy_eV_per_atom": -0.761, "structure_is_by_analogy": true}, {"formula": "SrPtGa6", "space_group": "P4/mmm", "share_of_atoms": 0.444, "formation_energy_eV_per_atom": -0.552, "structure_is_from": "OQMD"}], "energy_above_that_mixture_meV_per_atom": 79}, "structure": {"cell": {"a": 4.345, "b": 16.029, "c": 6.758}, "sites": [["Sr", "4c", 0, 0.3775, 0.25], ["Pt", "4c", 0, 0.7195, 0.25], ["Ga", "4a", 0, 0, 0], ["Ga", "4c", 0, 0.5656, 0.25], ["Ga", "8f", 0, 0.1834, 0.0526]], "relaxed_in": "r²SCAN", "before_relaxation": {"source": "a calculated one from the Alexandria database", "space_group": "Cmcm", "cell": {"a": 4.399, "b": 16.196, "c": 6.774}, "sites": [["Sr", "4c", 0, 0.3774, 0.25], ["Pt", "4c", 0, 0.7199, 0.25], ["Ga", "4a", 0, 0, 0], ["Ga", "4c", 0, 0.5652, 0.25], ["Ga", "8f", 0, 0.182, 0.0509]]}}, "notes_on_the_results": {"notes": ["The relaxed crystal is itself among the listed phases, one built by analogy with a form of SrPtIn₄.", "No moments survive from a start with parallel spins."]}, "run_times": {"relaxation_and_ground_state": ["The learned potential PET-MAD, first guess at the structure, which DFT may not use (12 atoms): 12 s on 4 vCPUs (AMD EPYC).", "r²SCAN single point, 4 runs (12 atoms): from 11 s (48 k-points, spin-polarised) to 27 s (360 k-points) on 4 vCPUs (AMD EPYC), summing to 76 s.", "r²SCAN relaxation, 2 runs (12 atoms, 5 steps): 12 s (162 k-points) and 20 s (360 k-points) on 16 vCPUs (AMD EPYC).", "r²SCAN single point with band energies (12 atoms, 200 k-points, bands at 190 k-points): 21 s on 16 vCPUs (AMD EPYC).", "r²SCAN single point with density of states (12 atoms, 135 k-points, 1,080-point k-mesh for the density of states): 12 s on 16 vCPUs (AMD EPYC).", "r²SCAN+SOC single point with density of states (12 atoms, 135 k-points, 1,080-point k-mesh for the density of states): 54 s on 16 vCPUs (AMD EPYC).", "Together these used 38 vCPU-minutes."]}}